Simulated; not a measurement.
{"formula": "ErAu2In", "space_group": "Fm-3m", "property": "orbital make-up of the electronic states", "method": {"name": "r²SCAN, with Löwdin's projections of the states", "program": "our DFT code", "known_error": "In our tests on 61 crystals, our DFT code and VASP agreed within 0.05 eV on a centre and 1 point on a share nine times in ten, but another choice of orbitals often changes a share by 10 to 60% of itself, and typically moves a centre by 0.1 eV, or by 0.3 for an early metal's d and 0.7 for a metal's p."}, "notes": ["Our DFT code projects the states on free atoms' orbitals, made orthogonal by Löwdin's method, and our own script averages over energy, so counts and shares are approximate.", "A shell's centre is the mean energy of the middle 80% of its filled states, over all its element's atoms, and its marks are the means around their 10% and 90% points. Its count includes its share of the bonds, so a formally empty shell has one too.", "Energies are from the Fermi level, and states are counted down to −12 eV, or −17 for Er 5d, In 5s and In 5p. A shell may have gaps between its marks, so its centre is a mean and needn't be a level. Weight in a distant band can pull a mark far out, and the centre too.", "Densities of states are of both spins, and are converged to about 5%, except beside narrow peaks and in dips. Those at the Fermi level are averaged over about 0.1 eV, so beside a steep edge they take in its tail.", "The rest of the states lies in shells that aren't named, such as most elements' outer s, or in no orbital, as between the atoms. Most metals' empty p shells aren't projected on, so their neighbours' counts and shares take in part of that weight.", "The d shell of Er is wide enough to take in part of the neighbours' states, so its weight in the filled states and at the Fermi level can be too high.", "These states are calculated without spin–orbit coupling, which would split Au 5d and In 5p.", "The remaining notes are on the crystal's structure and ground state.", "Er is calculated as trivalent, with its 4f electrons held in the core, so their moment and levels are left out. Its PAW file is pslibrary's, regenerated with an added f projector that was set by agreement with VASP.", "The ground state's values with spin–orbit coupling are our DFT code's without it, plus the changes that VASP finds in r²SCAN, since our DFT code can't add it with our PAW files that hold 4f electrons in the core."], "values": {"filled_shells": {"Er 5d": {"electrons_per_atom": 2.3, "centre_eV": -3.1, "lower_mark_eV": -6.5, "upper_mark_eV": -0.3}, "Au 5d": {"electrons_per_atom": 9.6, "centre_eV": -4.95, "lower_mark_eV": -5.9, "upper_mark_eV": -3.8}, "In 5s": {"electrons_per_atom": 1.2, "centre_eV": -6.05, "lower_mark_eV": -8.4, "upper_mark_eV": -1.6}, "In 5p": {"electrons_per_atom": 2.5, "centre_eV": -3.25, "lower_mark_eV": -6.5, "upper_mark_eV": -0.4}}, "states_at_the_fermi_level_per_eV_per_atom": 0.38, "mean_states_per_eV_per_atom_in_ranges_from_the_fermi_level": {"−1.5 to 0 eV": 0.41, "−0.3 to 0 eV": 0.45, "0 to 0.3 eV": 0.32, "0 to 1.5 eV": 0.32}, "shares_at_the_fermi_level_percent": {"Er 5d": 43, "In 5p": 29, "Au 5d": 11, "In 5s": 2, "the rest": 14}, "states_at_the_fermi_level_per_eV_per_atom_of_its_element": {"Er 5d": 0.66, "Au 5d": 0.086, "In 5s": 0.038, "In 5p": 0.45}}, "structure": {"cell": {"a": 6.896}, "sites": [["Er", "4a", 0, 0, 0], ["Au", "8c", 0.25, 0.25, 0.25], ["In", "4b", 0.5, 0.5, 0.5]], "relaxed_in": "r²SCAN", "starting_structure": "a measured one from the Crystallography Open Database"}, "ground_state": {"method": "r²SCAN", "program": "our DFT code", "energy_above_hull_meV_per_atom": 0, "magnetic_order_without_4f_moments": "none"}, "notes_on_the_results": {"notes": ["Within 1.5 eV of the Fermi level the density of states, per eV and atom and averaged over about 0.1 eV, is highest (0.53) at +1.30 eV. It stays above half of that from +0.93 to +1.48 eV. Within 1.5 eV of the Fermi level it is lowest (0.23) at +0.65 eV."]}, "run_times": {"this_property": ["Our DFT code, r²SCAN single point with density of states (4 atoms, 9×9×9 k-mesh, 17×17×17 k-mesh for the density of states): 16 s on 4 vCPUs (AMD EPYC)."]}}